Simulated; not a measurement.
{"formula": "Y4RuPd3", "space_group": "P4/mmm", "property": "electric field gradients and quadrupole couplings", "method": {"name": "r²SCAN", "program": "our DFT code", "known_error": "In our tests on 74 crystals, 83 quadrupole couplings of various elements lay typically 10% from the measured ones, and within 25% four times in five, though small ones can be far off."}, "notes": ["The gradients are for atoms at rest. Vzz is the tensor's principal value of largest size. A coupling is the size of eQVzz/h, for the isotope's tabulated quadrupole moment Q (Stone, IAEA, INDC(NDS)-0833, 2021). A site's number counts its element's sites in the structure's order."], "caution": "Some of these results are doubtful; see the notes after them.", "structure": {"cell": {"a": 3.449, "c": 14.05}, "sites": [["Y", "2g", 0, 0, 0.1178], ["Y", "2g", 0, 0, 0.3735], ["Ru", "1c", 0.5, 0.5, 0], ["Pd", "1d", 0.5, 0.5, 0.5], ["Pd", "2h", 0.5, 0.5, 0.2488]], "relaxed_in": "r²SCAN", "starting_structure": "a calculated one from the Alexandria database"}, "values": {"sites": {"Y1": {"Vzz_1e21_V_per_m2": 0.32, "asymmetry": 0.0}, "Y2": {"Vzz_1e21_V_per_m2": -0.94, "asymmetry": 0.0}, "Ru": {"Vzz_1e21_V_per_m2": 3.78, "asymmetry": 0.0, "isotope": "101Ru", "quadrupole_coupling_size_MHz": 42.1, "highest_NQR_line_MHz": 12.6}, "Pd1": {"Vzz_1e21_V_per_m2": 1.26, "asymmetry": 0.0, "Vzz_axis": "along c", "isotope": "105Pd", "quadrupole_coupling_size_MHz": 20.2, "highest_NQR_line_MHz": 6.06}, "Pd2": {"Vzz_1e21_V_per_m2": -2.24, "asymmetry": 0.0, "Vzz_axis": "along c", "isotope": "105Pd", "quadrupole_coupling_size_MHz": 35.8, "highest_NQR_line_MHz": 10.7}}}, "ground_state": {"method": "r²SCAN", "program": "our DFT code", "energy_above_hull_meV_per_atom": 15, "magnetic_order": "none"}, "notes_on_the_results": {"notes": ["At Pd1, a coarser mesh of k-points changes the gradient by 7%.", "By Löwdin's projections, Pd1's d orbitals hold 9.32 electrons, and dxy + dx²−y² − (dxz + dyz)/2 − dz² is −0.01, with z along the axis of Vzz; Pd2's d orbitals hold 9.34 electrons, and dxy + dx²−y² − (dxz + dyz)/2 − dz² is +0.01, with z along the axis of Vzz. These counts move charge from anions to cations, so they compare only between sites with like neighbours, and to about 0.03 electron. A positive imbalance makes Vzz more positive, but uneven p orbitals, which aren't counted, often outweigh it.", "The gradient at Pd1 and Pd2 is what is left of large parts that cancel. In our repeats of gradients over 0.3 × 10²¹ V/m² that passed our other checks, our DFT code's and VASP's sizes differed by over a quarter at 3 of 36 sites of Pd and 12 of 55 of Pt.", "At Y1, Y2 and Ru, a coarser mesh of k-points may change the gradient by up to a quarter, or by 0.04 × 10²¹ V/m² where it is small."]}, "run_times": {"this_property": ["Our DFT code, r²SCAN single point with electric field gradients (8 atoms, 2,312 k-points): 13 s on 16 vCPUs (AMD EPYC).", "Our DFT code, r²SCAN single point with electric field gradients (8 atoms, 1,176 k-points): 26 s on 4 vCPUs (AMD EPYC).", "Our DFT code, r²SCAN single point (8 atoms, 512 k-points): 22 s on 4 vCPUs (AMD EPYC).", "Together these used 6.7 vCPU-minutes."]}}